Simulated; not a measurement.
{"formula": "Mo2Cr21C6", "space_group": "Fm-3m", "property": "Bader charges", "method": {"name": "r²SCAN, with Bader's analysis of the density", "program": "our DFT code", "known_error": "In our tests on over 100 crystals, our DFT code's and VASP's mean charges of an element differed by 0.01 e in the median, and by about 0.3 e at most, in perchlorates, where our DFT code's match a calculation with all the electrons."}, "notes": ["Sites are numbered by element in the order of the structure's list, and are given only where an element's atoms differ by 0.05 e or more.", "A Bader charge is not an oxidation state: in a salt it's usually smaller, and in an alloy it also counts how the atoms share the space.", "Our own script averages the atoms' charges, and gives any maximum of the density on a bond between two like atoms of a non-metal or metalloid to those atoms.", "Electrons between the atoms, as in an electride, count as an atom's unless the density has a maximum there.", "The remaining notes are on the crystal's structure and ground state.", "r²SCAN puts the magnetic metals Cr, Fe and Co too low in energy beside many of their compounds, so one that has been made can seem unstable, most of all where that element is among its competing phases.", "r²SCAN can give a metal moments that are too large, or that the real one lacks, and can choose the wrong order."], "caution": "The crystal's structure or ground state is in some doubt; see the notes after the results.", "structure": {"cell": {"a": 10.709}, "sites": [["Mo", "8c", 0.25, 0.25, 0.25], ["Cr", "4a", 0, 0, 0], ["Cr", "32f", 0.384, 0.384, 0.384], ["Cr", "48h", 0, 0.1703, 0.1703], ["C", "24e", 0.2732, 0, 0]], "relaxed_in": "r²SCAN", "starting_structure": "a calculated one from the Materials Project"}, "values": {"mean_charges_e": {"Mo": 0.1, "Cr": 0.48, "C": -1.71}, "charges_of_unlike_sites_e": {"Cr1": 0.41, "Cr2": 0.6, "Cr3": 0.4}, "mean_basin_volumes_Å3": {"Mo": 15.5, "Cr": 10.3, "C": 9.9}}, "ground_state": {"method": "r²SCAN", "program": "our DFT code", "energy_above_hull_meV_per_atom": 111, "magnetic_order": "ferrimagnetic", "kind_of_order_is_decided_in_this_method": false}, "notes_on_the_results": {"notes": ["The remaining notes are on the crystal's structure and ground state.", "The magnetic order is undecided, since the lowest states are too close to rank with confidence.", "In its magnetic order, a distortion strains the crystal by up to 0.2% and shifts atoms by up to 0.05 Å, which is averaged out in the structure that is given."]}, "run_times": {"this_property": ["Our DFT code, r²SCAN single point with Bader charges (29 atoms, 7×7×7 k-mesh, spin-polarised): 51 min on 16 vCPUs (AMD EPYC)."]}}